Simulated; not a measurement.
{"formula": "C18H36B20Cu2", "space_group": "P-1", "property": "effective masses", "method": {"name": "r²SCAN+rVV10 without spin–orbit coupling or phonons, as the bare bands' conductivity masses, averaged over each edge's carriers at 300 K", "program": "The DFT code and BoltzTraP2 26.3.1"}, "notes": ["A carrier's mass is the harmonic mean over directions.", "The distance to the next band is the least at one k-point, among the states within 0.1 eV of the edge.", "A density-of-states mass gives the effective density of states at 300 K, and can lie under the conductivity mass where a band isn't parabolic.", "Values are capped at 50 mₑ. A heavier mass is only rough, and the interpolation's noise can make it far too light.", "Coordinates of k are in the reciprocal axes of the conventional cell.", "The remaining notes are on the crystal's structure and ground state.", "In a crystal of molecules, the gap in r²SCAN+rVV10 was typically 35 to 45% narrower than by G₀W₀ in our tests."], "structure": {"cell": {"a": 6.773, "b": 9.246, "c": 11.294, "alpha": 92.35, "beta": 94.69, "gamma": 105.55}, "sites": [["Cu", "2i", 0.2369, 0.3026, 0.2865], ["B", "2i", 0.2454, 0.2652, 0.6994], ["B", "2i", 0.2629, 0.3009, 0.5476], ["B", "2i", 0.2966, 0.6167, 0.4124], ["B", "2i", 0.3147, 0.6531, 0.262], ["B", "2i", 0.3358, 0.1448, 0.6028], ["B", "2i", 0.3417, 0.4517, 0.6591], ["B", "2i", 0.3902, 0.8043, 0.3727], ["B", "2i", 0.4594, 0.1989, 0.7485], ["B", "2i", 0.4631, 0.3887, 0.7822], ["B", "2i", 0.4872, 0.2582, 0.5033], ["C", "2i", 0.0793, 0.8281, 0.7853], ["C", "2i", 0.0506, 0.2262, 0.0244], ["C", "2i", 0.0674, 0.0913, 0.2413], ["C", "2i", 0.0894, 0.7609, 0.8942], ["C", "2i", 0.2038, 0.1555, 0.0523], ["C", "2i", 0.2161, 0.0901, 0.1611], ["C", "2i", 0.2452, 0.6762, 0.9219], ["C", "2i", 0.3942, 0.5069, 0.3186], ["C", "2i", 0.4885, 0.4391, 0.5448], ["H", "2i", 0.0611, 0.0276, 0.32], ["H", "2i", 0.041, 0.2737, 0.9386], ["H", "2i", 0.083, 0.2291, 0.738], ["H", "2i", 0.123, 0.2992, 0.4759], ["H", "2i", 0.142, 0.5619, 0.4541], ["H", "2i", 0.1938, 0.8263, 0.7237], ["H", "2i", 0.1603, 0.6224, 0.1974], ["H", "2i", 0.1716, 0.5551, 0.9182], ["H", "2i", 0.321, 0.7078, 1.0118], ["H", "2i", 0.2369, 0.0202, 0.5711], ["H", "2i", 0.2607, 0.5499, 0.6628], ["H", "2i", 0.3129, 0.1496, -0.0114], ["H", "2i", 0.331, 0.0305, 0.1815], ["H", "2i", 0.2909, 0.8908, 0.3855], ["H", "2i", 0.3619, 0.6952, 0.859], ["H", "2i", 0.4503, 0.1124, 0.8244], ["H", "2i", 0.4643, 0.4467, 0.8781], ["H", "2i", 0.4999, 0.2274, 0.4013]], "relaxed_in": "r²SCAN+rVV10", "starting_structure": "a measured one from the Crystallography Open Database"}, "values": {"electron_mass_mₑ": 4.8, "electron_masses_by_direction_mₑ": {"at 3° from b": 2.9, "at 13° from [101]": 5.7, "at 22° from [10−1]": 9.2}, "electron_density_of_states_mass_mₑ": 3.9, "effective_density_of_conduction_states_at_300_K_per_cm3": 1.9e+20, "conduction_bottom_at": "zone-boundary point k = (−0.5, 0.5, 0.5)", "distance_to_the_next_conduction_band_eV": 0.16, "hole_mass_mₑ": 14, "hole_masses_by_direction_mₑ": {"at 3° from [111]": 5.5, "at 18° from [1−10]": 46, "at 29° from [11−1]": "over 50"}, "hole_density_of_states_mass_mₑ": 10, "effective_density_of_valence_states_at_300_K_per_cm3": 8e+20, "valence_top_at": "Γ", "distance_to_the_next_valence_band_eV": 0.06}, "ground_state": {"method": "r²SCAN+rVV10", "program": "dft", "energy_above_hull_meV_per_atom": 143, "magnetic_order": "none"}, "notes_on_the_results": {"notes": ["Holes, whose edge lies at Γ: 5.47 mₑ at 3° from [111], 46.2 at 18° from [1−10] and 160 at 29° from [11−1], with a harmonic mean of 14.2. Their density-of-states mass, with all bands and valleys, is 10.1 mₑ. At the edge's own wavevector, the next band lies 0.19 eV lower. Among the states within 0.1 eV of the edge, that vertical distance falls to about 0.06 eV.", "The remaining notes are on the crystal's structure and ground state.", "Its volume ends 7% smaller than in the measured structure from which it began. The calculation leaves out thermal and zero-point expansion."], "on_the_method": {"known_error": "We have no test on crystals of molecules or on bands as narrow as its electrons' and holes', whose masses depend strongly on the functional, and whose real carriers often hop as small polarons."}}, "run_times": {"this_property": ["r²SCAN+rVV10 single point with band energies, 4 runs (76 atoms, 18 k-points): from 19 s (bands at 46 k-points) to 80 s (bands at 320 k-points) on 16 vCPUs (AMD EPYC), summing to 3.0 min.", "BoltzTraP2, band interpolation and Boltzmann transport (76 atoms, 8 bands, 299 irreducible k-points): 4 s on 4 vCPUs (AMD EPYC).", "Together these used 49 vCPU-minutes."]}}